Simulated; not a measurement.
{"formula": "TlMn(CO3)2", "space_group": "P-1", "property": "effective masses", "method": {"name": "r²SCAN+U without spin–orbit coupling or phonons, as the bare bands' conductivity masses, averaged over each edge's carriers at 300 K", "program": "The DFT code and BoltzTraP2 26.3.1"}, "notes": ["A carrier's mass is the harmonic mean over directions.", "The distance to the next band is the least at one k-point, among the states within 0.1 eV of the edge.", "The moments are held in their order, which a real crystal may have lost at 300 K. Another order, even of nearly the same energy, can halve or double a heavy mass.", "Values are capped at 50 mₑ. A heavier mass is only rough, and the interpolation's noise can make it far too light.", "These masses can depend strongly on the U, and with the same U two codes differed by a quarter in one of our tests. Real carriers in such a crystal may hop as small polarons, which are left out.", "The remaining notes are on the crystal's structure and ground state.", "In our tests on oxides, the gap in r²SCAN with a U missed measured ones by 0.5 eV on average, and was about as often too wide as too narrow.", "r²SCAN+U can choose the wrong magnetic order, or give one to a crystal that really has none."], "caution": "Some of these results are doubtful; see the notes after them.", "structure": {"cell": {"a": 4.693, "b": 4.89, "c": 6.915, "alpha": 91.93, "beta": 107.8, "gamma": 118.15}, "sites": [["Tl", "1a", 0, 0, 0], ["Mn", "1g", 0, 0.5, 0.5], ["C", "2i", 0.451, 0.2393, 0.6756], ["O", "2i", 0.2051, 0.2912, 0.6792], ["O", "2i", 0.2677, 0.5231, 0.3297], ["O", "2i", 0.4211, 0.9726, 0.6941]], "relaxed_in": "r²SCAN+U (U = 1.7 eV on Mn)", "starting_structure": "a guess, made by putting other elements into another crystal's structure, and relaxing or resizing it with learned potentials"}, "values": {"electron_mass_mₑ": 14, "electron_masses_by_direction_mₑ": {"at 5° from a": 5.8, "across that direction": "over 50"}, "electron_density_of_states_mass_mₑ": 15, "effective_density_of_conduction_states_at_300_K_per_cm3": 1.4e+21, "distance_to_the_next_conduction_band_of_its_spin_eV": 2.09, "hole_mass_mₑ": 6.4, "hole_masses_by_direction_mₑ": {"at 20° from the normal to the ac plane": 3.8, "at 19° from the normal to the ab plane": 6.7, "at 18° from [1−1−1]": 19}, "hole_density_of_states_mass_mₑ": 6.4, "effective_density_of_valence_states_at_300_K_per_cm3": 4.1e+20, "distance_to_the_next_valence_band_of_its_spin_eV": 0.45}, "ground_state": {"method": "r²SCAN+U", "program": "dft", "energy_above_hull_meV_per_atom": 0, "magnetic_order": "antiferromagnetic"}, "notes_on_the_results": {"notes": ["Electrons: 5.76 mₑ at 5° from a and 55 across that direction, with a harmonic mean of 14.3. Their density-of-states mass, with all bands and valleys, is 14.8 mₑ. At the edge's own wavevector, the next band of its spin lies 2.25 eV higher. Among the states within 0.1 eV of the edge, that vertical distance falls to about 2.09 eV.", "The gap of these bands, 1.42 eV, is well under HSE06's, 2.69, but HSE06 can overstate the gaps of such compounds, so either may be the nearer.", "The magnetic cell is twice as large as the crystal's primitive cell. That folds the bands, so the next band can be the same one, brought from another wavevector."], "on_the_method": {"known_error": "We have no test on magnets or on bands as narrow as its electrons' and holes', whose masses depend strongly on the functional and the U, and whose real carriers often hop as small polarons."}}, "run_times": {"this_property": ["r²SCAN+U single point with band energies, 5 runs (20 atoms, 160 k-points, spin-polarised): from 35 s (bands at 110 k-points) to 2.2 min (bands at 320 k-points) on 16 vCPUs (Intel Xeon), summing to 5.4 min.", "BoltzTraP2, band interpolation and Boltzmann transport (20 atoms, 6 bands, 372 irreducible k-points): 4 s on 4 vCPUs (Intel Xeon).", "Together these used 87 vCPU-minutes."]}}